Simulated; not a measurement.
{"series": "insertion in a surface bond, as the crystal changes (reaction: AlCH₃(g) + NH₂* → NH(AlH(CH₃))*; face: (0001); cover of the other sites: H; other atom's group: H)", "what_changes": "the crystal", "about": "These values are gathered from the members' own records, and the series may have further members that aren't given here. A pair of members is compared in the methods that have both. The methods disagree on it if two put it in opposite orders, each by more than any stated margin, and it's otherwise too close to tell if one is within that margin. Signs are counted likewise. A percentage is null where the mean size is within the margin. Agreement between methods doesn't show that they're right.", "quantities": [{"quantity": "the barrier from the lowest earlier minimum on the surface to the saddle, in eV", "methods_and_checks": ["Plane-wave PAW DFT on slabs in the DFT code, with no zero-point terms. A learned potential proposed the structures, r²SCAN+rVV10 converged them, and any other method is a single point on those. This sort of step hasn't been checked against measurements. Where 17 of our saddles' energies from the gas were set against experiments, mostly for small molecules on silicon and metals, r²SCAN+rVV10 was off by 0.38 eV on average (70% of their mean size), and too low in 16. On the same structures the error was 0.30 eV (55%) in rev-vdW-DF2, 0.28 eV (51%) in RPBE. RPBE has no dispersion term, so can put a state that dispersion binds, as it does a large adsorbed molecule, far too high. The methods' agreement is therefore also counted without it."], "members": [{"member": "AlN, at a surface Al atom, with one top atom in four uncovered", "note": "Its own record lists a doubt.", "r²SCAN+rVV10": 0.86, "HSE06-D3(BJ)": 0.79, "rev-vdW-DF2": 0.59, "RPBE": 0.67}, {"member": "GaN, at a surface Ga atom, with one top atom in four uncovered", "note": "Its own record lists a doubt.", "r²SCAN+rVV10": 1.98, "HSE06-D3(BJ)": 2.16, "rev-vdW-DF2": 1.84, "RPBE": 1.9, "ωB97M-V": 2.34}, {"member": "InN, at a surface In atom, with one top atom in four uncovered", "note": "Its own record lists a doubt. One of its states has partly filled levels, and so no true spin state.", "r²SCAN+rVV10": 1.48, "HSE06-D3(BJ)": 1.55, "rev-vdW-DF2": 1.42, "RPBE": 1.42}], "agreement": {"margin": 0.03, "all methods but RPBE": {"on_each_member's_sign": {"agree": 3, "disagree": 0}, "on_each_pair's_order": {"agree": 3, "disagree": 0}}, "all methods": {"on_each_member's_sign": {"agree": 3, "disagree": 0}, "on_each_pair's_order": {"agree": 3, "disagree": 0}}, "HSE06-D3(BJ) against r²SCAN+rVV10": {"on_each_member's_sign": {"agree": 3, "disagree": 0}, "on_each_pair's_order": {"agree": 3, "disagree": 0}, "mean_difference": 0.06, "mean_absolute_difference_as_percent_of_the_mean_size": 7.4, "mean_absolute_difference_in_changes_between_members_as_percent_of_their_mean_size": 22.3}, "rev-vdW-DF2 against r²SCAN+rVV10": {"on_each_member's_sign": {"agree": 3, "disagree": 0}, "on_each_pair's_order": {"agree": 3, "disagree": 0}, "mean_difference": -0.157, "mean_absolute_difference_as_percent_of_the_mean_size": 10.9, "mean_absolute_difference_in_changes_between_members_as_percent_of_their_mean_size": 18.7}, "RPBE against r²SCAN+rVV10": {"on_each_member's_sign": {"agree": 3, "disagree": 0}, "on_each_pair's_order": {"agree": 3, "disagree": 0}, "mean_difference": -0.11, "mean_absolute_difference_as_percent_of_the_mean_size": 7.6, "mean_absolute_difference_in_changes_between_members_as_percent_of_their_mean_size": 11.6}}}, {"quantity": "the largest rise on the whole way from the reactants to the products, any desorption included, in eV", "methods_and_checks": ["Plane-wave PAW DFT on slabs in the DFT code, with no zero-point terms. A learned potential proposed the structures, r²SCAN+rVV10 converged them, and any other method is a single point on those. This sort of step hasn't been checked against measurements. Where 17 of our saddles' energies from the gas were set against experiments, mostly for small molecules on silicon and metals, r²SCAN+rVV10 was off by 0.38 eV on average (70% of their mean size), and too low in 16. On the same structures the error was 0.30 eV (55%) in rev-vdW-DF2, 0.28 eV (51%) in RPBE. RPBE has no dispersion term, so can put a state that dispersion binds, as it does a large adsorbed molecule, far too high. The methods' agreement is therefore also counted without it."], "members": [{"member": "AlN, at a surface Al atom, with one top atom in four uncovered", "note": "Its own record lists a doubt.", "r²SCAN+rVV10": 0.86, "HSE06-D3(BJ)": 0.79, "rev-vdW-DF2": 0.59, "RPBE": 0.67}, {"member": "GaN, at a surface Ga atom, with one top atom in four uncovered", "note": "Its own record lists a doubt.", "r²SCAN+rVV10": 1.98, "HSE06-D3(BJ)": 2.16, "rev-vdW-DF2": 1.84, "RPBE": 1.9, "ωB97M-V": 2.34}, {"member": "InN, at a surface In atom, with one top atom in four uncovered", "note": "Its own record lists a doubt. One of its states has partly filled levels, and so no true spin state.", "r²SCAN+rVV10": 1.48, "HSE06-D3(BJ)": 1.55, "rev-vdW-DF2": 1.42, "RPBE": 1.42}], "agreement": {"margin": 0.03, "all methods but RPBE": {"on_each_member's_sign": {"agree": 3, "disagree": 0}, "on_each_pair's_order": {"agree": 3, "disagree": 0}}, "all methods": {"on_each_member's_sign": {"agree": 3, "disagree": 0}, "on_each_pair's_order": {"agree": 3, "disagree": 0}}, "HSE06-D3(BJ) against r²SCAN+rVV10": {"on_each_member's_sign": {"agree": 3, "disagree": 0}, "on_each_pair's_order": {"agree": 3, "disagree": 0}, "mean_difference": 0.06, "mean_absolute_difference_as_percent_of_the_mean_size": 7.4, "mean_absolute_difference_in_changes_between_members_as_percent_of_their_mean_size": 22.3}, "rev-vdW-DF2 against r²SCAN+rVV10": {"on_each_member's_sign": {"agree": 3, "disagree": 0}, "on_each_pair's_order": {"agree": 3, "disagree": 0}, "mean_difference": -0.157, "mean_absolute_difference_as_percent_of_the_mean_size": 10.9, "mean_absolute_difference_in_changes_between_members_as_percent_of_their_mean_size": 18.7}, "RPBE against r²SCAN+rVV10": {"on_each_member's_sign": {"agree": 3, "disagree": 0}, "on_each_pair's_order": {"agree": 3, "disagree": 0}, "mean_difference": -0.11, "mean_absolute_difference_as_percent_of_the_mean_size": 7.6, "mean_absolute_difference_in_changes_between_members_as_percent_of_their_mean_size": 11.6}}}, {"quantity": "the saddle's energy from the gas, in eV", "methods_and_checks": ["Plane-wave PAW DFT on slabs in the DFT code, with no zero-point terms. A learned potential proposed the structures, r²SCAN+rVV10 converged them, and any other method is a single point on those. This sort of step hasn't been checked against measurements. Where 17 of our saddles' energies from the gas were set against experiments, mostly for small molecules on silicon and metals, r²SCAN+rVV10 was off by 0.38 eV on average (70% of their mean size), and too low in 16. On the same structures the error was 0.30 eV (55%) in rev-vdW-DF2, 0.28 eV (51%) in RPBE. RPBE has no dispersion term, so can put a state that dispersion binds, as it does a large adsorbed molecule, far too high. The methods' agreement is therefore also counted without it."], "members": [{"member": "AlN, at a surface Al atom, with one top atom in four uncovered", "note": "Its own record lists a doubt.", "r²SCAN+rVV10": -1.59, "HSE06-D3(BJ)": -1.49, "rev-vdW-DF2": -1.31, "RPBE": -0.84}, {"member": "GaN, at a surface Ga atom, with one top atom in four uncovered", "note": "Its own record lists a doubt.", "r²SCAN+rVV10": -1.93, "HSE06-D3(BJ)": -1.75, "rev-vdW-DF2": -1.62, "RPBE": -1.11, "ωB97M-V": -1.27}, {"member": "InN, at a surface In atom, with one top atom in four uncovered", "note": "Its own record lists a doubt. One of its states has partly filled levels, and so no true spin state.", "r²SCAN+rVV10": -2.38, "HSE06-D3(BJ)": -2.18, "rev-vdW-DF2": -2.06, "RPBE": -1.57}], "agreement": {"margin": 0.03, "all methods but RPBE": {"on_each_member's_sign": {"agree": 3, "disagree": 0}, "on_each_pair's_order": {"agree": 3, "disagree": 0}}, "all methods": {"on_each_member's_sign": {"agree": 3, "disagree": 0}, "on_each_pair's_order": {"agree": 3, "disagree": 0}}, "HSE06-D3(BJ) against r²SCAN+rVV10": {"on_each_member's_sign": {"agree": 3, "disagree": 0}, "on_each_pair's_order": {"agree": 3, "disagree": 0}, "mean_difference": 0.16, "mean_absolute_difference_as_percent_of_the_mean_size": 8.1, "mean_absolute_difference_in_changes_between_members_as_percent_of_their_mean_size": 12.7}, "rev-vdW-DF2 against r²SCAN+rVV10": {"on_each_member's_sign": {"agree": 3, "disagree": 0}, "on_each_pair's_order": {"agree": 3, "disagree": 0}, "mean_difference": 0.303, "mean_absolute_difference_as_percent_of_the_mean_size": 15.4, "mean_absolute_difference_in_changes_between_members_as_percent_of_their_mean_size": 5.1}, "RPBE against r²SCAN+rVV10": {"on_each_member's_sign": {"agree": 3, "disagree": 0}, "on_each_pair's_order": {"agree": 3, "disagree": 0}, "mean_difference": 0.793, "mean_absolute_difference_as_percent_of_the_mean_size": 40.3, "mean_absolute_difference_in_changes_between_members_as_percent_of_their_mean_size": 8.9}}}, {"quantity": "the adsorption energy, in eV", "methods_and_checks": ["Plane-wave PAW DFT on slabs in the DFT code, with no zero-point terms. A learned potential proposed the structures, r²SCAN+rVV10 converged them, and any other method is a single point on those. This sort of step hasn't been checked against measurements. Where 17 of our saddles' energies from the gas were set against experiments, mostly for small molecules on silicon and metals, r²SCAN+rVV10 was off by 0.38 eV on average (70% of their mean size), and too low in 16. On the same structures the error was 0.30 eV (55%) in rev-vdW-DF2, 0.28 eV (51%) in RPBE. RPBE has no dispersion term, so can put a state that dispersion binds, as it does a large adsorbed molecule, far too high. The methods' agreement is therefore also counted without it."], "members": [{"member": "AlN, at a surface Al atom, with one top atom in four uncovered", "note": "Its own record lists a doubt. In its adsorbed state the surface is already a radical, so the gas has begun to react.", "r²SCAN+rVV10": -2.45, "HSE06-D3(BJ)": -2.28, "rev-vdW-DF2": -1.9, "RPBE": -1.51}, {"member": "GaN, at a surface Ga atom, with one top atom in four uncovered", "note": "Its own record lists a doubt. In its adsorbed state a bond of the surface's own has already changed.", "r²SCAN+rVV10": -3.91, "HSE06-D3(BJ)": -3.91, "rev-vdW-DF2": -3.46, "RPBE": -3.01, "ωB97M-V": -3.61}, {"member": "InN, at a surface In atom, with one top atom in four uncovered", "note": "Its own record lists a doubt. One of its states has partly filled levels, and so no true spin state. In its adsorbed state the surface is already a radical, so the gas has begun to react.", "r²SCAN+rVV10": -3.86, "HSE06-D3(BJ)": -3.73, "rev-vdW-DF2": -3.48, "RPBE": -2.99}], "agreement": {"margin": 0.03, "all methods but RPBE": {"on_each_member's_sign": {"agree": 3, "disagree": 0}, "on_each_pair's_order": {"agree": 2, "disagree": 0, "too_close_to_tell": 1}}, "all methods": {"on_each_member's_sign": {"agree": 3, "disagree": 0}, "on_each_pair's_order": {"agree": 2, "disagree": 0, "too_close_to_tell": 1}}, "HSE06-D3(BJ) against r²SCAN+rVV10": {"on_each_member's_sign": {"agree": 3, "disagree": 0}, "on_each_pair's_order": {"agree": 3, "disagree": 0}, "mean_difference": 0.1, "mean_absolute_difference_as_percent_of_the_mean_size": 2.9, "mean_absolute_difference_in_changes_between_members_as_percent_of_their_mean_size": 11.6}, "rev-vdW-DF2 against r²SCAN+rVV10": {"on_each_member's_sign": {"agree": 3, "disagree": 0}, "on_each_pair's_order": {"agree": 2, "disagree": 0, "too_close_to_tell": 1}, "mean_difference": 0.46, "mean_absolute_difference_as_percent_of_the_mean_size": 13.5, "mean_absolute_difference_in_changes_between_members_as_percent_of_their_mean_size": 11.6}, "RPBE against r²SCAN+rVV10": {"on_each_member's_sign": {"agree": 3, "disagree": 0}, "on_each_pair's_order": {"agree": 2, "disagree": 0, "too_close_to_tell": 1}, "mean_difference": 0.903, "mean_absolute_difference_as_percent_of_the_mean_size": 26.5, "mean_absolute_difference_in_changes_between_members_as_percent_of_their_mean_size": 4.8}}}, {"quantity": "the reaction energy, in eV", "methods_and_checks": ["Plane-wave PAW DFT on slabs in the DFT code, with no zero-point terms. A learned potential proposed the structures, r²SCAN+rVV10 converged them, and any other method is a single point on those. This sort of step hasn't been checked against measurements. Where 17 of our saddles' energies from the gas were set against experiments, mostly for small molecules on silicon and metals, r²SCAN+rVV10 was off by 0.38 eV on average (70% of their mean size), and too low in 16. On the same structures the error was 0.30 eV (55%) in rev-vdW-DF2, 0.28 eV (51%) in RPBE. RPBE has no dispersion term, so can put a state that dispersion binds, as it does a large adsorbed molecule, far too high. The methods' agreement is therefore also counted without it."], "members": [{"member": "AlN, at a surface Al atom, with one top atom in four uncovered", "note": "Its own record lists a doubt.", "r²SCAN+rVV10": -3.69, "HSE06-D3(BJ)": -3.6, "rev-vdW-DF2": -3.21, "RPBE": -2.74}, {"member": "GaN, at a surface Ga atom, with one top atom in four uncovered", "note": "Its own record lists a doubt.", "r²SCAN+rVV10": -3.57, "HSE06-D3(BJ)": -3.46, "rev-vdW-DF2": -3.06, "RPBE": -2.59, "ωB97M-V": -3.24}, {"member": "InN, at a surface In atom, with one top atom in four uncovered", "note": "Its own record lists a doubt. One of its states has partly filled levels, and so no true spin state.", "r²SCAN+rVV10": -3.11, "HSE06-D3(BJ)": -3.02, "rev-vdW-DF2": -2.66, "RPBE": -2.25}], "agreement": {"margin": 0.03, "all methods but RPBE": {"on_each_member's_sign": {"agree": 3, "disagree": 0}, "on_each_pair's_order": {"agree": 3, "disagree": 0}}, "all methods": {"on_each_member's_sign": {"agree": 3, "disagree": 0}, "on_each_pair's_order": {"agree": 3, "disagree": 0}}, "HSE06-D3(BJ) against r²SCAN+rVV10": {"on_each_member's_sign": {"agree": 3, "disagree": 0}, "on_each_pair's_order": {"agree": 3, "disagree": 0}, "mean_difference": 0.0967, "mean_absolute_difference_as_percent_of_the_mean_size": 2.8, "mean_absolute_difference_in_changes_between_members_as_percent_of_their_mean_size": 3.4}, "rev-vdW-DF2 against r²SCAN+rVV10": {"on_each_member's_sign": {"agree": 3, "disagree": 0}, "on_each_pair's_order": {"agree": 3, "disagree": 0}, "mean_difference": 0.48, "mean_absolute_difference_as_percent_of_the_mean_size": 13.9, "mean_absolute_difference_in_changes_between_members_as_percent_of_their_mean_size": 10.3}, "RPBE against r²SCAN+rVV10": {"on_each_member's_sign": {"agree": 3, "disagree": 0}, "on_each_pair's_order": {"agree": 3, "disagree": 0}, "mean_difference": 0.93, "mean_absolute_difference_as_percent_of_the_mean_size": 26.9, "mean_absolute_difference_in_changes_between_members_as_percent_of_their_mean_size": 20.7}}}]}